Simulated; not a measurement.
{"formula": "Nb5Ge3C", "space_group": "P6_3/mcm", "property": "plasma frequency and Fermi velocity", "method": {"name": "r²SCAN", "program": "The DFT code and BoltzTraP2 26.3.1", "known_error": "In our tests on 28 metals, its plasma frequencies missed the measured ones by 13% in the median and were mostly too high, most of all in the magnets Fe and FeSn, at 1.7 and 2.6 times the measured."}, "notes": ["BoltzTraP2 interpolated the bands from 1037 irreducible k-points. The sums over the Fermi surface are at 300 K, without spin–orbit coupling. The plasma frequency is Drude's, unscreened. All electrons are taken to have one mean free path λ, which isn't calculated. Correlations that make electrons heavier are left out."], "structure": {"cell": {"a": 7.615, "c": 5.493}, "sites": [["Nb", "4d", "1/3", "2/3", 0], ["Nb", "6g", 0.2292, 0, 0.25], ["Ge", "6g", 0.5943, 0, 0.25], ["C", "2b", 0, 0, 0]], "relaxed_in": "r²SCAN", "starting_structure": "a calculated one from the Open Quantum Materials Database"}, "values": {"plasma_frequency_eV": 2.68, "rms_fermi_velocity_1e5_m_per_s": 3.36, "resistivity_times_mean_free_path_1e-16_ohm_m2": 24.7, "lowest_plasma_frequency_eV": 2.41, "highest_plasma_frequency_eV": 3.14, "resistivity_times_mean_free_path_along_best_axis_1e-16_ohm_m2": 18.2, "resistivity_times_mean_free_path_along_worst_axis_1e-16_ohm_m2": 30.0}, "ground_state": {"method": "r²SCAN", "program": "dft", "energy_above_hull_meV_per_atom": 0, "magnetic_order": "none"}, "notes_on_the_results": {"notes": ["The plasma frequency is 2.41 eV in the ab plane and 3.14 along c, with a root mean square of 2.68. On their own k-mesh, these sums have 0.37 states per eV and atom at the Fermi level.", "The resistivity times λ is 30.0 × 10⁻¹⁶ Ω m² in the ab plane and 18.2 along c, with a harmonic mean of 24.7."]}, "run_times": {"this_property": ["r²SCAN single point with band energies, 9 runs (18 atoms, 175 k-points): from 7 s (bands at 35 k-points) to 52 s (bands at 1,037 k-points) on 16 vCPUs, summing to 3.8 min.", "BoltzTraP2, band interpolation and Boltzmann transport, 5 runs (18 atoms): from 2 s (7 bands, 35 irreducible k-points) to 12 s (9 bands, 1,037 irreducible k-points) on 4 vCPUs (Intel Xeon), summing to 24 s.", "Together these used 62 vCPU-minutes."]}}